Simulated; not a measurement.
{"series": "Ions by the loss of CO from RuFₙ(CO)3, in the gas", "what_changes": "the number of F ligands, n", "about": "These values are gathered from the members' own records, and the series may have further members that aren't given here. A pair of members is compared in the methods that have both. The methods disagree on it if two put it in opposite orders, each by more than any stated margin, and it's otherwise too close to tell if one is within that margin. Signs are counted likewise. A percentage is null where the mean size is within the margin. Agreement between methods doesn't show that they're right.", "quantities": [{"quantity": "the threshold at 0 K of dissociative ionisation, in eV", "methods_and_checks": ["A threshold is the least energy that an electron has to bring for the parts at rest, with no barrier or resonance calculated, and a negative one means that the step gives out energy. Single points in PySCF, in a triple-zeta basis with diffuse functions (quadruple zeta for CCSD(T)), on ωB97X-D3(BJ) structures, with a shared spin–orbit shift and, unless the value is vertical, zero-point energy. A member may never have been made. Each ion has the lowest form that any start reached. Other isomers weren't searched for, and may lie lower. The check that follows covers only the members that are marked as within it. On 16 measured thresholds of dissociative ionisation (of halomethanes, three hydrides and three carbonyls), ωB97M-V is off by a mean of 0.25 eV (2.1%), which passes the limit of 3% that was set beforehand, as do its trends."], "members": [{"member": "e⁻ + Ru(CO)3 → Ru(CO)2⁺ + CO + 2 e⁻", "note": "ωB97M-V is 0.46 eV from CCSD(T) for this value, so the main value is unsure. CCSD(T) is unsure, since its triples move it by 0.61 eV for this value.", "ωB97M-V": 8.74, "PBE0-D3(BJ)": 9.23, "r²SCAN-D4": 9.51, "B2GP-PLYP-D3(BJ)": 9.56, "CCSD(T)": 9.2}, {"member": "e⁻ + RuF(CO)3 → RuF(CO)2⁺ + CO + 2 e⁻", "note": "The triplet of RuF(CO)2⁺ lies too close to its singlet to be sure of its spin.", "ωB97M-V": 10.01, "PBE0-D3(BJ)": 10.36, "r²SCAN-D4": 10.45, "B2GP-PLYP-D3(BJ)": 10.47, "CCSD(T)": 10.25}], "agreement": {"margin": 0.05, "all methods": {"on_each_member's_sign": {"agree": 2, "disagree": 0}, "on_each_pair's_order": {"agree": 1, "disagree": 0}}, "PBE0-D3(BJ) against ωB97M-V": {"on_each_member's_sign": {"agree": 2, "disagree": 0}, "on_each_pair's_order": {"agree": 1, "disagree": 0}, "mean_difference": 0.42, "mean_absolute_difference_as_percent_of_the_mean_size": 4.5, "mean_absolute_difference_in_changes_between_members_as_percent_of_their_mean_size": 11.0}, "r²SCAN-D4 against ωB97M-V": {"on_each_member's_sign": {"agree": 2, "disagree": 0}, "on_each_pair's_order": {"agree": 1, "disagree": 0}, "mean_difference": 0.605, "mean_absolute_difference_as_percent_of_the_mean_size": 6.5, "mean_absolute_difference_in_changes_between_members_as_percent_of_their_mean_size": 26.0}, "B2GP-PLYP-D3(BJ) against ωB97M-V": {"on_each_member's_sign": {"agree": 2, "disagree": 0}, "on_each_pair's_order": {"agree": 1, "disagree": 0}, "mean_difference": 0.64, "mean_absolute_difference_as_percent_of_the_mean_size": 6.8, "mean_absolute_difference_in_changes_between_members_as_percent_of_their_mean_size": 28.3}, "CCSD(T) against ωB97M-V": {"on_each_member's_sign": {"agree": 2, "disagree": 0}, "on_each_pair's_order": {"agree": 1, "disagree": 0}, "mean_difference": 0.35, "mean_absolute_difference_as_percent_of_the_mean_size": 3.7, "mean_absolute_difference_in_changes_between_members_as_percent_of_their_mean_size": 17.3}}}, {"quantity": "the threshold at 0 K of dissociative attachment, with the electron on what remains, in eV", "methods_and_checks": ["A threshold is the least energy that an electron has to bring for the parts at rest, with no barrier or resonance calculated, and a negative one means that the step gives out energy. Single points in PySCF, in a triple-zeta basis with diffuse functions (quadruple zeta for CCSD(T)), on ωB97X-D3(BJ) structures, with a shared spin–orbit shift and, unless the value is vertical, zero-point energy. A member may never have been made. Each ion has the lowest form that any start reached. Other isomers weren't searched for, and may lie lower. Thresholds of attachment aren't checked against measurements."], "members": [{"member": "e⁻ + Ru(CO)3 → Ru(CO)2⁻ + CO", "ωB97M-V": 0.35, "PBE0-D3(BJ)": 0.42, "r²SCAN-D4": 0.41, "B2GP-PLYP-D3(BJ)": 0.36, "CCSD(T)": 0.25}, {"member": "e⁻ + RuF(CO)3 → RuF(CO)2⁻ + CO", "note": "ωB97M-V is 0.42 eV from CCSD(T) for this value, so the main value is unsure.", "ωB97M-V": -1.32, "PBE0-D3(BJ)": -1.32, "r²SCAN-D4": -1.38, "B2GP-PLYP-D3(BJ)": -1.9, "CCSD(T)": -1.74}], "agreement": {"margin": 0.05, "all methods": {"on_each_member's_sign": {"agree": 2, "disagree": 0}, "on_each_pair's_order": {"agree": 1, "disagree": 0}}, "PBE0-D3(BJ) against ωB97M-V": {"on_each_member's_sign": {"agree": 2, "disagree": 0}, "on_each_pair's_order": {"agree": 1, "disagree": 0}, "mean_difference": 0.035, "mean_absolute_difference_as_percent_of_the_mean_size": 4.2, "mean_absolute_difference_in_changes_between_members_as_percent_of_their_mean_size": 4.2}, "r²SCAN-D4 against ωB97M-V": {"on_each_member's_sign": {"agree": 2, "disagree": 0}, "on_each_pair's_order": {"agree": 1, "disagree": 0}, "mean_difference": 0.0, "mean_absolute_difference_as_percent_of_the_mean_size": 7.2, "mean_absolute_difference_in_changes_between_members_as_percent_of_their_mean_size": 7.2}, "B2GP-PLYP-D3(BJ) against ωB97M-V": {"on_each_member's_sign": {"agree": 2, "disagree": 0}, "on_each_pair's_order": {"agree": 1, "disagree": 0}, "mean_difference": -0.285, "mean_absolute_difference_as_percent_of_the_mean_size": 35.3, "mean_absolute_difference_in_changes_between_members_as_percent_of_their_mean_size": 35.3}, "CCSD(T) against ωB97M-V": {"on_each_member's_sign": {"agree": 2, "disagree": 0}, "on_each_pair's_order": {"agree": 1, "disagree": 0}, "mean_difference": -0.26, "mean_absolute_difference_as_percent_of_the_mean_size": 31.1, "mean_absolute_difference_in_changes_between_members_as_percent_of_their_mean_size": 19.2}}}]}